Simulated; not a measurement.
{"formula": "BaIn6Ge2", "space_group": "P4/mmm", "property": "electric field gradients and quadrupole couplings", "method": {"name": "r²SCAN", "program": "dft", "known_error": "In our tests on 74 crystals, 83 quadrupole couplings of various elements lay typically 10% from the measured ones, and within 25% four times in five, though small ones can be far off."}, "notes": ["The gradients are for atoms at rest. Vzz is the tensor's principal value of largest size. A coupling is the size of eQVzz/h, for the isotope's tabulated quadrupole moment Q (Stone, IAEA, INDC(NDS)-0833, 2021). A site's number counts its element's sites in the structure's order.", "Spin–orbit coupling is left out, which can move the gradients at and beside In. In our tests it moved some heavy elements' by next to nothing, and Bi's in Bi₂Se₃ by over half."], "caution": "Some of these results are doubtful; see the notes after them.", "values": {"sites": {"Ba": {"Vzz_1e21_V_per_m2": 5.82, "asymmetry": 0.0, "isotope": "137Ba", "quadrupole_coupling_size_MHz": 33.2, "highest_NQR_line_MHz": 16.6}, "In1": {"Vzz_1e21_V_per_m2": 2.1, "asymmetry": 0.0, "Vzz_axis": "along c", "isotope": "115In", "quadrupole_coupling_size_MHz": 39.2, "highest_NQR_line_MHz": 6.53}, "In2": {"Vzz_1e21_V_per_m2": 2.73, "asymmetry": 0.0, "Vzz_axis": "along c", "isotope": "115In", "quadrupole_coupling_size_MHz": 51.0, "highest_NQR_line_MHz": 8.51}, "In3": {"Vzz_1e21_V_per_m2": 1.86, "asymmetry": 0.77, "Vzz_axis": "at right angles to c", "isotope": "115In", "quadrupole_coupling_size_MHz": 34.8, "highest_NQR_line_MHz": 5.51}, "Ge": {"Vzz_1e21_V_per_m2": 5.33, "asymmetry": 0.0, "isotope": "73Ge", "quadrupole_coupling_size_MHz": 25.3, "highest_NQR_line_MHz": 4.21}}}, "structure": {"cell": {"a": 4.638, "c": 11.24}, "sites": [["Ba", "1a", 0, 0, 0], ["In", "1b", 0, 0, 0.5], ["In", "1d", 0.5, 0.5, 0.5], ["In", "4i", 0, 0.5, 0.2774], ["Ge", "2h", 0.5, 0.5, 0.1128]], "relaxed_in": "r²SCAN", "starting_structure": "a calculated one from the Alexandria database"}, "ground_state": {"method": "r²SCAN", "program": "dft", "energy_above_hull_meV_per_atom": 108, "magnetic_order": "none"}, "notes_on_the_results": {"notes": ["At In1, a coarser mesh of k-points changes the gradient by 11%.", "By Löwdin's projections, In1's p orbital along the axis of Vzz holds 0.51 electrons, and the two across it 0.55 each on average; In2's p orbital along the axis of Vzz holds 0.51 electrons, and the two across it 0.55 each on average; In3's p orbital along the axis of Vzz holds 0.58 electrons, and the two across it 0.58 each on average. These counts move charge from anions to cations, so they compare only between sites with like neighbours, and to about 0.03 electron. In our tests an imbalance of under 0.2 electron followed the gradient poorly.", "At Ba and Ge, a coarser mesh of k-points may change the gradient by up to a quarter, or by 0.04 × 10²¹ V/m² where it is small."]}, "run_times": {"this_property": ["r²SCAN single point with electric field gradients (9 atoms, 1,620 k-points): 16 s on 16 vCPUs (Intel Xeon).", "r²SCAN single point with electric field gradients (9 atoms, 768 k-points): 39 s on 4 vCPUs (Intel Xeon).", "r²SCAN single point (9 atoms, 384 k-points): 25 s on 4 vCPUs (AMD EPYC).", "Together these used 8.5 vCPU-minutes."]}}